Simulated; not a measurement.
{"formula": "NaIrF5", "space_group": "C2/c", "property": "magnetic ground state among collinear orders", "method": {"name": "r²SCAN", "program": "The DFT code, and the DFT code for spin–orbit coupling, in r²SCAN's locally collinear form", "known_error": "On insulators without a U in our tests, it told rightly whether a magnet has a net moment or is an antiferromagnet in 124 of 135, missed measured ordered moments by 0.4 μB on average, and gave an order to 9 of 22 that really have none. Its competing phases and elements may have used any of our builds. Put on one zero, their energies agreed within 0.13 meV per atom in nine of ten, but about one magnetic run in fifty ended in another state."}, "notes": ["The moments are spins alone, and a site's is that within a sphere whose radius is about 0.4 of its atom's shortest bond. That holds only a third to three quarters of a 4d or 5d ion's spin.", "A label such as F2 counts that element's sites, in the structure's order.", "The values with spin–orbit coupling rest on a further run, with no atom moved and the spins started along c. All the others leave it out.", "The magnetic orders were compared without spin–orbit coupling, which is strong on Ir, and can change which is lowest."], "caution": "Some of these results are doubtful; see the notes after them.", "values": {"magnetic_order": "antiferromagnetic", "kind_of_order_is_decided_in_this_method": false, "net_moment_μB_per_formula_unit": 0.0, "site_moments_μB": {"Ir": [0.49, -0.49], "F2": [0.06, -0.06], "F3": [0.07, -0.07]}, "with_spin_orbit": {"sizes_of_spin_moments_μB": {"Ir": 0.35}, "net_spin_moment_μB_per_formula_unit": 0.22}, "without_it_on_the_same_k_points": {"sizes_of_spin_moments_μB": {"Ir": 0.49}, "net_spin_moment_μB_per_formula_unit": 0.0}, "list_of_orders": [{"order": "the ground state's order (spins opposed in all of the Ir–Ir pairs at 3.75 Å, half at 5.62 Å and none at 6.65 Å)", "energy_meV_per_magnetic_atom": -0.7}, {"order": "spins opposed in all of the Ir–Ir pairs at 3.75 Å, half at 5.62 Å and all at 6.65 Å", "energy_meV_per_magnetic_atom": -0.7}, {"order": "spins opposed in half of the Ir–Ir pairs at 3.75 Å, 3/4 at 5.62 Å and none at 6.65 Å", "energy_meV_per_magnetic_atom": -0.7}, {"order": "spins opposed in none of the Ir–Ir pairs at 3.75 Å, all at 5.62 Å and none at 6.65 Å", "energy_meV_per_magnetic_atom": -0.5}, {"order": "parallel spins", "energy_meV_per_magnetic_atom": 0}]}, "structure": {"cell": {"a": 9.055, "b": 6.647, "c": 7.51, "beta": 114.49}, "sites": [["Na", "4e", 0, 0.4686, 0.25], ["Ir", "4a", 0, 0, 0], ["F", "4e", 0, 0.1041, 0.25], ["F", "8f", 0.0221, 0.2836, 0.9672], ["F", "8f", 0.2301, 0.0304, 0.6249]], "relaxed_in": "r²SCAN", "starting_structure": "a calculated one from the Alexandria database"}, "ground_state": {"method": "r²SCAN", "program": "The DFT code, and the DFT code for spin–orbit coupling, in r²SCAN's locally collinear form", "energy_above_hull_meV_per_atom": 6}, "notes_on_the_results": {"notes": ["By their coarse meshes of k-points, the list's energies can be several meV off.", "The lowest orders that were compared lie within 1 meV per magnetic atom of each other, so in this method the crystal would order only below about 10 K, if at all, unless other pairs of spins couple more strongly.", "The crystal lies 6 meV per atom above another structure of this formula, one built by analogy with a form of AgCoF₅, in space group C2/c too but with its atoms arranged differently.", "The magnetic order is undecided, since the lowest states are too close to rank with confidence. One of them has a net moment of 1.0 μB per formula unit, and the values are for another. Spins are opposed in all of the Ir–Ir pairs at 3.75 Å. The spins form alternating (001) layers, 3.4 Å apart.", "This is the lowest state found from nine collinear starts. The list's distances and energies, per Ir, are from rougher runs with fewer k-points, on the structure relaxed from parallel spins. With the full k-points, and relaxed only where that promised a gain, this state lies 0.6 meV per Ir below parallel spins. Relaxing this order promised next to no gain, so its structure is the one to which the parallel start relaxed. The gap depends on the order: in r²SCAN and on the same k-points, another state, with a net moment of 1.0 μB per formula unit, has a gap that is 0.14 eV narrower. The list leaves out further states, from −0.3 up.", "Without a U, the gap in r²SCAN of a compound with moments on an open d shell can be several times too narrow.", "The two runs' gaps are 0.81 eV with the coupling and 0.79 eV without it, and the gap that is given adds that change to the ground state's own. With the coupling, single spins ended up to 18° from their starting order and axis, so its changes include that.", "With spin–orbit coupling, Ir's spin density can point many ways within each atom, and r²SCAN has no unique form for that. The run with it takes the locally collinear form, which follows the spin's direction at each point. The gap and Ir's spin can depend strongly on that choice, and on the code. The projected form, which is the DFT code's default and takes only the spin along one axis, tends to give narrower gaps, and the multicollinear form wider ones. None is known to be the most accurate.", "The integral of the spin density's size, whatever its direction, is 1.08 μB per formula unit with the coupling and 1.08 without it."]}}